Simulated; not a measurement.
{"formula": "Sr3Ir4Ga4", "space_group": "I-43m", "property": "electric field gradients and quadrupole couplings", "method": {"name": "r²SCAN", "program": "dft", "known_error": "These runs use's own PAW data, which differ from the ground state's."}, "notes": ["The gradients are for atoms at rest. Vzz is the tensor's principal value of largest size. A coupling is the size of eQVzz/h, for the isotope's tabulated quadrupole moment Q (Stone, IAEA, INDC(NDS)-0833, 2021).", "Spin–orbit coupling is left out, which can move the gradients at and beside Ir. In our tests it moved some heavy elements' by next to nothing, and Bi's in Bi₂Se₃ by over half."], "caution": "Some of these results are doubtful; see the notes after them.", "values": {"sites": {"Sr": {"Vzz_1e21_V_per_m2": -12.4, "asymmetry": 0.0, "isotope": "87Sr", "quadrupole_coupling_size_MHz": 91.3, "highest_NQR_line_MHz": 15.2}, "Ir": {"Vzz_1e21_V_per_m2": -16.1, "asymmetry": 0.0, "Vzz_axis": "along ⟨111⟩ (towards a neighbouring Ga)", "isotope": "191Ir", "quadrupole_coupling_size_MHz": 317, "highest_NQR_line_MHz": 158}, "Ga": {"Vzz_1e21_V_per_m2": -11.0, "asymmetry": 0.0, "isotope": "69Ga", "quadrupole_coupling_size_MHz": 45.4, "highest_NQR_line_MHz": 22.7}}}, "structure": {"cell": {"a": 7.75}, "sites": [["Sr", "6b", 0, 0.5, 0.5], ["Ir", "8c", 0.1279, 0.1279, 0.1279], ["Ga", "8c", 0.3086, 0.3086, 0.3086]], "relaxed_in": "r²SCAN", "starting_structure": "a calculated one from the Materials Project"}, "ground_state": {"method": "r²SCAN", "program": "dft", "energy_above_hull_meV_per_atom": 6, "magnetic_order": "none"}, "notes_on_the_results": {"notes": ["Among the atoms of Ir, Vzz lies along 4 different directions.", "By Löwdin's projections in the DFT code, Ir's d orbitals hold 8.11 electrons, and dxy + dx²−y² − (dxz + dyz)/2 − dz² is +0.12, with z along the axis of Vzz. These counts move charge from anions to cations, so they compare only between sites with like neighbours, and to about 0.03 electron. A positive imbalance makes Vzz more positive, but uneven p orbitals, which aren't counted, often outweigh it.", "The gradient at Ir is less sure than the known error says.", "At Sr and Ga, a coarser mesh of k-points may change the gradient by up to a quarter, or by 0.04 × 10²¹ V/m² where it is small."]}, "run_times": {"this_property": ["r²SCAN single point with electric field gradients (11 atoms, 10×10×10 k-mesh): 29 s on 4 vCPUs (Intel Xeon).", "r²SCAN single point with electric field gradients on a coarser k-mesh as a check (11 atoms, 8×8×8 k-mesh): 32 s on 4 vCPUs (Intel Xeon).", "r²SCAN single point (11 atoms, 8×8×8 k-mesh): 18 s on 4 vCPUs (AMD EPYC).", "Together these used 5.3 vCPU-minutes."]}}